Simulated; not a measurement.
{"formula": "AuZn", "space_group": "Pm-3m", "property": "relaxed structure and formation energy", "method": {"name": "r²SCAN", "program": "dft", "known_error": "On alloys and other crystals with few anions or none in our tests, it missed measured formation enthalpies by 0.05 eV per atom and volumes by 1.5% on average."}, "notes": ["A learned potential took the relaxation's first steps, and DFT finished it. No distortion of lower symmetry was looked for, except any that an order of spins or orbitals brings, so the crystal may be unstable against one.", "The values with spin–orbit coupling rest on a further run, with no atom moved. All the others leave it out.", "The hull is built from a list of measured and predicted phases of these elements, in the same method. Most of those were relaxed by a learned potential and then loosely by DFT, which in a few left the potential's cell as it was.", "In our tests the cohesive energies of 22 transition metals missed by 0.4 eV per atom on average, and a compound carries its elements' errors in proportion.", "The states at the Fermi level are averaged over about 0.1 eV.", "The formation energy is relative to fcc Au and hcp Zn.", "A real form can lie above another if it is made at high pressure or temperature. DFT can also misrank two forms, as r²SCAN puts rutile above anatase, and hcp Co above bcc."], "values": {"formation_energy_eV_per_atom": -0.222, "energy_above_hull_meV_per_atom": 10, "cohesive_energy_eV_per_atom": 2.67, "band_gap_eV": 0.0, "states_at_fermi_level_per_eV_per_atom": 0.23, "unenhanced_sommerfeld_coefficient_mJ_per_K2_per_mol_of_atoms": 0.54, "density_g_per_cm3": 13.96, "volume_Å3_per_atom": 15.6, "magnetic_order": "none", "formation_energy_with_spin_orbit_eV_per_atom": -0.229, "band_gap_with_spin_orbit_eV": 0.0, "states_at_fermi_level_with_spin_orbit_per_eV_per_atom": 0.23, "dimensions_of_bonding": 3, "is_polar": false, "nearest_neighbours_Å": {"Au–Zn": 2.73}, "neighbours": {"Au": "8 Zn at 2.73 Å and 6 Au at 3.15 Å", "Zn": "8 Au at 2.73 Å and 6 Zn at 3.15 Å"}, "lowest_mixture_of_other_formulas": [{"formula": "Au6Zn5", "space_group": "P6_3/mcm", "share_of_atoms": 0.688, "formation_energy_eV_per_atom": -0.199, "structure_is_by_analogy": true}, {"formula": "Au2Zn3", "space_group": "Cmcm", "share_of_atoms": 0.312, "formation_energy_eV_per_atom": -0.211, "structure_is_from": "Alexandria"}], "energy_above_that_mixture_meV_per_atom": -19}, "measured": ["Measured at an unlisted temperature: a = 3.147 Å (Matsuo et al., Transactions of the Japan Institute of Metals, 1981; COD 1510322). The relaxed volume is 0.1% larger.", "The measured bulk modulus is 138.4 GPa (quoted by Alsalmi et al., Physical Review Materials, 2018).", "The measured melting point is 1031 K, at 48.5 at.% Zn (assessed by the Alloy Phase Diagram Program).", "The measured elastic constants are C₁₁ = 147.4 GPa and C₁₂ = 133.9 GPa (quoted by Alsalmi et al., Physical Review Materials, 2018).", "The measured elastic constant C₄₄ is 66.6 GPa, extrapolated linearly from the cubic phase above its transition, for 0 K, by resonant ultrasound spectroscopy, on a single crystal (Darling et al., arXiv:cond-mat/0108168, 2001).", "Measured: band gap 0 eV (CsCl type, a metal, no gap).", "Measured: formation enthalpy -46.1 kJ/mol, or -0.239 eV/atom (298 K).", "Measured: formation enthalpy -46.1 kJ/mol (298 K).", "Measured: volume 15.48 Å³/atom (diffraction).", "Measured: volume 16.23 Å³/atom (diffraction)."], "structure": {"cell": {"a": 3.148}, "sites": [["Au", "1a", 0, 0, 0], ["Zn", "1b", 0.5, 0.5, 0.5]], "relaxed_in": "r²SCAN", "before_relaxation": {"source": "a measured one from the Crystallography Open Database", "space_group": "Pm-3m", "cell": {"a": 3.147}, "sites": [["Au", "1a", 0, 0, 0], ["Zn", "1b", 0.5, 0.5, 0.5]]}}, "notes_on_the_results": {"notes": ["The crystal lies 10 meV per atom above another structure of this formula, one built by analogy with a form of AuBe, in space group P2_13. That structure has a formation energy of −0.232 eV per atom and 15.9 Å³ per atom, and is listed with 8 atoms in its primitive cell. On its own mesh of k-points, that structure's gap is zero in r²SCAN.", "The relaxed crystal is itself among the listed phases, one from the Materials Project, and the Materials Project or the COD lists a sample in its space group.", "No lower state came from starting with parallel spins."]}, "run_times": {"relaxation_and_ground_state": ["r²SCAN single point, 4 runs (2 atoms): from 1 s (7×7×7 k-mesh, spin-polarised) to 10 s (13×13×13 k-mesh, spin-polarised, light settings) on 4 vCPUs (AMD EPYC), summing to 16 s.", "r²SCAN relaxation, 2 runs (2 atoms, 4 steps): 6 s (6,912 k-points) and 11 s (2,916 k-points) on 4 vCPUs (AMD EPYC).", "r²SCAN single point with band energies (2 atoms, 1,372 k-points, bands at 231 k-points): 2 s on 4 vCPUs (AMD EPYC).", "r²SCAN single point with density of states (2 atoms, 4,394 k-points): 2 s on 4 vCPUs (AMD EPYC).", "r²SCAN+SOC single point with density of states (2 atoms, 4,394 k-points): 11 s on 4 vCPUs (AMD EPYC).", "Together these used 3.2 vCPU-minutes."]}}